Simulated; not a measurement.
{"formula": "WMnRh2", "space_group": "P4/mmm", "property": "plasma frequency and Fermi velocity", "method": {"name": "r²SCAN", "program": "The DFT code and BoltzTraP2 26.3.1", "known_error": "In our tests on 28 metals, its plasma frequencies missed the measured ones by 13% in the median and were mostly too high, most of all in the magnets Fe and FeSn, at 1.7 and 2.6 times the measured."}, "notes": ["BoltzTraP2 interpolated the bands from 322 irreducible k-points. The sums over the Fermi surface are at 300 K, without spin–orbit coupling. The plasma frequency is Drude's, unscreened. All electrons are taken to have one mean free path λ, which isn't calculated. Correlations that make electrons heavier are left out.", "These are the figures of the magnetic order that is given, and can change much with that order.", "The remaining notes are on the crystal's structure and ground state.", "r²SCAN can give a metal moments that are too large, or that the real one lacks, and can choose the wrong order."], "structure": {"cell": {"a": 3.879, "c": 3.735}, "sites": [["W", "1a", 0, 0, 0], ["Mn", "1c", 0.5, 0.5, 0], ["Rh", "2e", 0, 0.5, 0.5]], "relaxed_in": "r²SCAN", "starting_structure": "a calculated one from the Alexandria database"}, "values": {"plasma_frequency_eV": 5.06, "rms_fermi_velocity_1e5_m_per_s": 4.24, "resistivity_times_mean_free_path_1e-16_ohm_m2": 9.69, "lowest_plasma_frequency_eV": 4.68, "highest_plasma_frequency_eV": 5.75, "resistivity_times_mean_free_path_along_best_axis_1e-16_ohm_m2": 8.29, "resistivity_times_mean_free_path_along_worst_axis_1e-16_ohm_m2": 10.6, "spin_polarisation_of_current_percent": -59}, "ground_state": {"method": "r²SCAN", "program": "dft", "energy_above_hull_meV_per_atom": 131, "magnetic_order": "ferrimagnetic"}, "notes_on_the_results": {"notes": ["The plasma frequency is 4.68 eV in the ab plane and 5.75 along c, with a root mean square of 5.06.", "The resistivity times λ is 10.6 × 10⁻¹⁶ Ω m² in the ab plane and 8.29 along c, with a harmonic mean of 9.69.", "The mean plasma frequency is 2.30 eV for the majority spin and 4.51 eV for the minority spin, which add in squares. In these sums the two spins have 0.24 and 0.52 states per eV and atom, with root-mean-square velocities of 3.44 and 4.56 × 10⁵ m/s. With one relaxation time, the current's spin polarisation is 59%, in favour of the minority spin."]}, "run_times": {"this_property": ["r²SCAN single point with band energies, 3 runs (4 atoms, 3,744 k-points, spin-polarised): from 8 s (bands at 322 k-points) to 12 s (bands at 320 k-points) on 16 vCPUs (AMD EPYC), summing to 29 s.", "BoltzTraP2, band interpolation and Boltzmann transport, 2 runs (4 atoms, 13 bands): 13 s (322 irreducible k-points) and 15 s (135 irreducible k-points) on 4 vCPUs (AMD EPYC).", "Together these used 9.6 vCPU-minutes."]}}